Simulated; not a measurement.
{"formula": "Mg3CdO4", "space_group": "Cmmm", "property": "elastic stiffness", "method": {"name": "r²SCAN, from the stresses under strains of about 1% with the atoms relaxed, at 0 K", "program": "dft", "known_error": "In our tests of r²SCAN on semiconductors and insulators without moments, the bulk modulus was typically 6% from the measured one (167 crystals), and the shear modulus 4%, mostly too high (57)."}, "notes": ["The constants are the independent ones, in Voigt's notation, with x along a and y in the plane of a and b.", "The first three moduli are a polycrystal's, as Hill's means of Reuss's and Voigt's bounds, and they give the sound speeds and the Debye temperature. The hydrostatic bulk modulus is a single crystal's, in the limit of zero pressure. The minimum conductivity is Cahill's estimate of what vibrations alone would carry in the same solid fully disordered, at high temperature, and isn't the crystal's.", "An elastically stable crystal can still have unstable vibrations.", "The remaining notes are on the crystal's structure and ground state.", "The gap in r²SCAN is typically 20 to 30% too narrow, by our tests."], "structure": {"cell": {"a": 6.186, "b": 8.719, "c": 3.07}, "sites": [["Mg", "2a", 0, 0, 0], ["Mg", "4f", 0.25, 0.25, 0.5], ["Cd", "2b", 0.5, 0, 0], ["O", "4h", 0.2282, 0, 0.5], ["O", "4i", 0, 0.2402, 0]], "relaxed_in": "r²SCAN", "starting_structure": "a calculated one from the Alexandria database"}, "values": {"bulk_modulus_GPa": 159, "shear_modulus_GPa": 98.2, "young_modulus_GPa": 244, "poisson_ratio": 0.24, "elastically_stable": true, "elastic_constants_GPa": {"C11": 305, "C12": 106, "C13": 72.9, "C22": 270, "C23": 101, "C33": 298, "C44": 107, "C55": 81.5, "C66": 110}, "density_g_per_cm3": 5.0, "hydrostatic_bulk_modulus_GPa": 159, "bulk_modulus_bounds_GPa": [159, 159], "shear_modulus_bounds_GPa": [97.2, 99.2], "universal_anisotropy_index": 0.11, "bulk_over_shear_modulus": 1.62, "young_moduli_along_x_y_z_GPa": [259, 212, 256], "linear_compressibilities_along_x_y_z_per_TPa": [2.03, 2.1, 2.14], "longitudinal_sound_speed_km_per_s": 7.62, "transverse_sound_speed_km_per_s": 4.43, "mean_sound_speed_km_per_s": 4.92, "debye_temperature_K": 672, "minimum_lattice_thermal_conductivity_W_per_m_K": 1.9}, "ground_state": {"method": "r²SCAN", "program": "dft", "energy_above_hull_meV_per_atom": 77, "magnetic_order": "none"}, "run_times": {"this_property": ["r²SCAN relaxation in a fixed cell for the elastic constants, 6 runs (8 atoms, 240 k-points): from 7 s to 14 s (both of those: 3 steps) on 16 vCPUs (AMD EPYC), summing to 54 s."]}}